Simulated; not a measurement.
{"formula": "Au7Sn", "space_group": "C2/m", "property": "orbital make-up of the electronic states", "method": {"name": "r²SCAN, with Löwdin's projections of the states", "program": "our DFT code", "known_error": "In our tests on 61 crystals, our DFT code and VASP agreed within 0.05 eV on a centre and 1 point on a share nine times in ten, but another choice of orbitals often changes a share by 10 to 60% of itself, and typically moves a centre by 0.1 eV, or by 0.3 for an early metal's d and 0.7 for a metal's p."}, "notes": ["Our DFT code projects the states on free atoms' orbitals, made orthogonal by Löwdin's method, and our own script averages over energy, so counts and shares are approximate.", "A shell's centre is the mean energy of the middle 80% of its filled states, over all its element's atoms, and its marks are the means around their 10% and 90% points. Its count includes its share of the bonds, so a formally empty shell has one too.", "Energies are from the Fermi level, and states are counted down to −12 eV, or −17 for Sn 5s and Sn 5p. A shell may have gaps between its marks, so its centre is a mean and needn't be a level. Weight in a distant band can pull a mark far out, and the centre too.", "Densities of states are of both spins, and are converged to about 5%, except beside narrow peaks and in dips. Those at the Fermi level are averaged over about 0.1 eV, so beside a steep edge they take in its tail.", "These states are calculated without spin–orbit coupling, which would split Au 5d and Sn 5p."], "caution": "Some of these results are doubtful; see the notes after them.", "structure": {"cell": {"a": 9.425, "b": 4.186, "c": 8.19, "beta": 115.54}, "sites": [["Au", "2a", 0, 0, 0], ["Au", "4i", 0.2456, 0, 0.3691], ["Au", "4i", 0.2522, 0, 0.8788], ["Au", "4i", 0.4996, 0, 0.2472], ["Sn", "2c", 0, 0, 0.5]], "relaxed_in": "r²SCAN", "starting_structure": "a calculated one from the Alexandria database"}, "values": {"filled_shells": {"Au 5d": {"electrons_per_atom": 9.7, "centre_eV": -4.44, "lower_mark_eV": -6.4, "upper_mark_eV": -2.5}, "Sn 5s": {"electrons_per_atom": 1.7, "centre_eV": -7.31, "lower_mark_eV": -10.2, "upper_mark_eV": -1.0}, "Sn 5p": {"electrons_per_atom": 2.8, "centre_eV": -4.39, "lower_mark_eV": -7.5, "upper_mark_eV": -0.6}}, "states_at_the_fermi_level_per_eV_per_atom": 0.3, "mean_states_per_eV_per_atom_in_ranges_from_the_fermi_level": {"−1.5 to 0 eV": 0.32, "−0.3 to 0 eV": 0.31, "0 to 0.3 eV": 0.31, "0 to 1.5 eV": 0.29}, "shares_at_the_fermi_level_percent": {"Au 5d": 26, "Sn 5p": 19, "Sn 5s": 5, "the rest": 50}, "states_at_the_fermi_level_per_eV_per_atom_of_its_element": {"Au 5d": 0.089, "Sn 5s": 0.12, "Sn 5p": 0.46}}, "ground_state": {"method": "r²SCAN", "program": "our DFT code", "energy_above_hull_meV_per_atom": 40, "magnetic_order": "none"}, "notes_on_the_results": {"notes": ["Within 1.5 eV of the Fermi level the density of states, per eV and atom and averaged over about 0.1 eV, is highest (0.35) at −0.80 eV. Within 1.5 eV of the Fermi level it is lowest (0.24) at +0.65 eV.", "The rest of the states lies in shells that aren't named, such as most elements' outer s, or in no orbital, as between the atoms. At the Fermi level it is so large that the named shells are a poor description. Most metals' empty p shells aren't projected on, so their neighbours' counts and shares take in part of that weight.", "The remaining notes are on the crystal's structure and ground state.", "The crystal's relaxation began in space group P-1 with 8 atoms in the primitive cell, and ended within 0.03 Å of the higher symmetry of space group C2/m."]}, "run_times": {"this_property": ["Our DFT code, r²SCAN single point with density of states (8 atoms, 400 k-points, 2,268-point k-mesh for the density of states): 55 s on 16 vCPUs (AMD EPYC)."]}}